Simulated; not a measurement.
{"formula": "Cs3Y(PO4)2", "space_group": "P2_1", "property": "orbital make-up of the electronic states", "method": {"name": "r²SCAN, with Löwdin's projections of the states", "program": "our DFT code", "known_error": "In our tests on 61 crystals, our DFT code and VASP agreed within 0.05 eV on a centre and 1 point on a share nine times in ten, but another choice of orbitals often changes a share by 10 to 60% of itself, and typically moves a centre by 0.1 eV, or by 0.3 for an early metal's d and 0.7 for a metal's p."}, "notes": ["Our DFT code projects the states on free atoms' orbitals, made orthogonal by Löwdin's method, and our own script averages over energy, so counts and shares are approximate.", "A shell's centre is the mean energy of the middle 80% of its filled states, over all its element's atoms, and its marks are the means around their 10% and 90% points. Its count includes its share of the bonds, so a formally empty shell has one too.", "What a shell has below the lowest energy that is counted, as in the 2s bands of N, O and F, is left out, so its count can be short.", "Energies are from the valence-band top, and states are counted down to −12 eV, or −17 for Cs 5p. A shell may have gaps between its marks, so its centre is a mean and needn't be a level. Weight in a distant band can pull a mark far out, and the centre too.", "The shares of the highest filled and the lowest empty state are means over any states that are degenerate with them. Those within 0.3 eV can differ, since a flatter band nearby can outweigh that state.", "The empty d shell of Cs isn't projected on, so the other atoms' shares take in part of that weight.", "The d shell of Y is wide enough to take in part of the neighbours' states, so its weight in the filled states can be too high.", "These states are calculated without spin–orbit coupling, which would split Cs 5p.", "The remaining notes are on the crystal's structure and ground state.", "The gap in r²SCAN is typically 20 to 30% too narrow, by our tests."], "caution": "Some of these results are doubtful; see the notes after them.", "structure": {"cell": {"a": 10.253, "b": 10.378, "c": 10.591, "beta": 107.64}, "sites": [["Cs", "2a", 0.0099, 0, 0.2952], ["Cs", "2a", 0.0315, 0.35, 0.1659], ["Cs", "2a", 0.2728, 0.0624, 0.0662], ["Cs", "2a", 0.2811, 0.4776, 0.5184], ["Cs", "2a", 0.332, 0.5965, 0.9572], ["Cs", "2a", 0.4768, 0.8974, 0.7207], ["Y", "2a", 0.1587, 0.1453, 0.6628], ["Y", "2a", 0.3428, 0.79, 0.3361], ["P", "2a", 0.0978, 0.6704, 0.1491], ["P", "2a", 0.1334, 0.7984, 0.5762], ["P", "2a", 0.3627, 0.1351, 0.4261], ["P", "2a", 0.3991, 0.2735, 0.8464], ["O", "2a", 0.0119, 0.2486, 0.4992], ["O", "2a", 0.0228, 0.1529, 0.7928], ["O", "2a", 0.0565, 0.616, 0.0089], ["O", "2a", 0.1149, 0.9369, 0.6248], ["O", "2a", 0.1422, 0.8146, 0.1547], ["O", "2a", 0.201, 0.7119, 0.6939], ["O", "2a", 0.2185, 0.8039, 0.4783], ["O", "2a", 0.2282, 0.6024, 0.2411], ["O", "2a", 0.2672, 0.3391, 0.7559], ["O", "2a", 0.2795, 0.1238, 0.5238], ["O", "2a", 0.2908, 0.2207, 0.3088], ["O", "2a", 0.3634, 0.1266, 0.8314], ["O", "2a", 0.3854, 0.9982, 0.3764], ["O", "2a", 0.434, 0.3152, 0.9904], ["O", "2a", 0.4785, 0.8002, 0.2072], ["O", "2a", 0.4942, 0.6908, 0.4988]], "relaxed_in": "r²SCAN", "starting_structure": "a measured one from the Crystallography Open Database"}, "values": {"filled_shells": {"Cs 5p": {"electrons_per_atom": 5.9, "centre_eV": -6.54, "lower_mark_eV": -7.1, "upper_mark_eV": -5.6}, "Y 4d": {"electrons_per_atom": 1.2, "centre_eV": -3.27, "lower_mark_eV": -6.8, "upper_mark_eV": -0.6}, "P 3p": {"electrons_per_atom": 1.1, "centre_eV": -4.47, "lower_mark_eV": -5.7, "upper_mark_eV": -2.7}, "O 2p": {"electrons_per_atom": 5.1, "centre_eV": -2.19, "lower_mark_eV": -5.5, "upper_mark_eV": -0.2}}, "shares_within_0.3_eV_of_the_valence_band_top_percent": {"O 2p": 97, "Y 4d": 1, "the rest": 2}, "shares_within_0.3_eV_of_the_conduction_band_bottom_percent": {"O 2p": 2, "Y 4d": 1, "the rest": 97}, "shares_of_the_highest_filled_state_percent": {"O 2p": 98, "the rest": 2}, "shares_of_the_lowest_empty_state_percent": {"Y 4d": 1, "O 2p": 1, "the rest": 98}}, "ground_state": {"method": "r²SCAN", "program": "our DFT code", "energy_above_hull_meV_per_atom": 0, "magnetic_order": "none"}, "notes_on_the_results": {"notes": ["The highest energy at which Cs 5p holds most of the states is −6.03 eV, and the next band begins 0.90 eV above that.", "The rest of the states lies in shells that aren't named, such as most elements' outer s, or in no orbital, as between the atoms. At the conduction-band bottom it is so large that the named shells are a poor description. Most metals' empty p shells aren't projected on, so their neighbours' counts and shares take in part of that weight."]}, "run_times": {"this_property": ["Our DFT code, r²SCAN single point with density of states (56 atoms, 3×3×3 k-mesh, 6×6×6 k-mesh for the density of states): 15 min on 16 vCPUs (AMD EPYC)."]}}